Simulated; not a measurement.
{"formula": "Y2SnAs", "space_group": "R-3m", "property": "optical response and colour of a metal", "method": {"name": "r²SCAN+rVV10", "program": "dft", "known_error": "In our tests on 21 metals, its reflectance near 633 nm missed the measured one by 4 percentage points in the median, but by 19 to 28 in copper, TiN and AuAl₂, and in an earlier test by 38 in VN."}, "notes": ["The spectrum is that of independent particles, without local fields or spin–orbit coupling. The free electrons' damping isn't calculated, but taken as 0.1 eV. The transitions between bands are smeared by 0.1 eV, and their lifetimes, which would smooth peaks and dips, are left out.", "A reflectance is a flat surface's at normal incidence, and the colour is that of its mirror reflection in daylight. They and ε are means over polarisations. The film is free-standing and has that mean ε, and the sunlight is AM1.5G. The sphere is far smaller than the wavelength, and a value for a range is a mean over photon energy. The dip is the lowest clear local minimum from 390 to 750 nm, and its place is only rough.", "The lowest plasmon is taken as the first energy at which ε₁ rises through zero with an ε₂ under 2, or under 5 if that zero is sharp. The strongest peak of energy loss can lie far higher. Over 8 eV ε₁ often grazes zero, so the plasmon can be many eV wide, and another zero could have counted. Its energy hasn't been tested against measurement."], "structure": {"cell": {"a": 4.041, "c": 22.721}, "sites": [["Y", "6c", 0, 0, 0.2397], ["Sn", "3a", 0, 0, 0], ["As", "3b", 0, 0, 0.5]], "relaxed_in": "r²SCAN+rVV10", "starting_structure": "a calculated one from the Alexandria database"}, "values": {"unscreened_plasma_energy_of_free_electrons_eV": 3.76, "least_unscreened_plasma_energy_over_polarisations_eV": 1.95, "polarisation_of_plasmon_and_onset": "across c", "lowest_plasmon_eV": 15.26, "interband_onset_eV": 0.33, "reflectance_percent": {"450 nm": 40, "550 nm": 41, "633 nm": 39, "650 nm": 41}, "permittivity_at_633_nm": {"ε1": 2.9, "ε2": 10}, "dip_in_reflectance": {"wavelength_nm": 610, "reflectance_percent": 37}, "interband_ε2": {"0.5 eV": 4.6, "0.75 eV": 28, "1 eV": 28, "1.25 eV": 15, "1.5 eV": 13, "2 eV": 9.8, "3 eV": 9.1, "5 eV": 8.6}, "colour_CIELAB": {"L*": 69, "a*": -3, "b*": 0, "C*": 3}, "sunlight_absorbed_by_an_opaque_piece_percent": 51, "daylight_through_a_10_nm_film_percent": 37, "width_of_hyperbolic_range_eV": 0.15, "absorption_of_a_small_sphere_in_water_um2_per_um3": {"400 to 700 nm": 19, "700 to 1350 nm": 7.9}, "mean_interband_ε2_from_800_to_2500_nm": 20}, "ground_state": {"method": "r²SCAN+rVV10", "program": "dft", "energy_above_hull_meV_per_atom": 92, "magnetic_order": "none"}, "notes_on_the_results": {"notes": ["The free electrons' plasma energy is 3.76 eV (4.4 across c and 1.9 along c). The plasmon is given for light polarised across c, where the crystal conducts best. That polarisation's ε₁ first rises through zero at 0.67 eV, but with an ε₂ of 27 that is too damped to count as a plasmon. The lowest zero that is sharp, or has little loss, is the plasmon at 15.26 eV.", "Up to 8 eV, the mean ε₂ of the transitions between bands has a local peak of 33 at 0.9 eV. For light polarised across c, the ε₂ of the transitions between bands first reaches 1 at 0.33 eV. A clear window, in which it stays under 1 just above the plasmon, is looked for only where the plasmon lies under 5 eV.", "At 633 nm, depending on the polarisation, it reflects 36% across c and 43% along c, a contrast of 7 points.", "Between 0.5 and 5 eV, a small sphere of it in water absorbs with its most prominent peak at 1.88 eV, where its cross-section for each volume is 18 μm² per μm³ and ε is −0.82 + 8.1i for the polarisation that absorbs most. By 5 eV that cross-section has risen further, to 55. The sphere's plasmon needs ε₁ near −3.5 and a small ε₂.", "From 0.41 eV to 0.56 eV the crystal is hyperbolic: ε₁ is negative for one polarisation and positive for another, and in both larger in size than ε₂. The loss matters least at 0.46 eV, where ε is −52 + 23i across c and 13 + 5.5i along c. Its lower end is set by the positive ε₁, and just beyond it ε is 6.1 + 6.5i along c. Its upper end is set by the negative ε₁, and just beyond it ε is −18 + 20i across c."]}, "run_times": {"this_property": ["r²SCAN+rVV10 single point with independent-particle optics (4 atoms, 578 k-points, 289-point k-mesh for the optics, 66 bands, k·p interpolation between the k-points): 26 s on 4 vCPUs (AMD EPYC)."]}}